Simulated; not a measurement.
{"formula": "Pd2ZnAl3", "space_group": "P4/mmm", "property": "optical response and colour of a metal", "method": {"name": "r²SCAN", "program": "dft", "known_error": "In our tests on 21 metals, its reflectance near 633 nm missed the measured one by 4 percentage points in the median, but by 19 to 28 in copper, TiN and AuAl₂, and in an earlier test by 38 in VN."}, "notes": ["The spectrum is that of independent particles, without local fields or spin–orbit coupling. The free electrons' damping isn't calculated, but taken as 0.1 eV. The transitions between bands are smeared by 0.1 eV, and their lifetimes, which would smooth peaks and dips, are left out.", "A reflectance is a flat surface's at normal incidence, and the colour is that of its mirror reflection in daylight. They and ε are means over polarisations. The film is free-standing and has that mean ε, and the sunlight is AM1.5G. The sphere is far smaller than the wavelength, and a value for a range is a mean over photon energy.", "The lowest plasmon is taken as the first energy at which ε₁ rises through zero with an ε₂ under 2, or under 5 if that zero is sharp. The strongest peak of energy loss can lie far higher. Over 8 eV ε₁ often grazes zero, so the plasmon can be many eV wide, and another zero could have counted. Its energy hasn't been tested against measurement."], "values": {"unscreened_plasma_energy_of_free_electrons_eV": 5.71, "least_unscreened_plasma_energy_over_polarisations_eV": 4.02, "polarisation_of_plasmon_and_onset": "across c", "lowest_plasmon_eV": 17.55, "interband_onset_eV": null, "reflectance_percent": {"450 nm": 67, "550 nm": 66, "633 nm": 64, "650 nm": 63}, "permittivity_at_633_nm": {"ε1": -7.7, "ε2": 24}, "interband_ε2": {"0.5 eV": 57, "0.75 eV": 58, "1 eV": 49, "1.25 eV": 49, "1.5 eV": 33, "2 eV": 24, "3 eV": 12, "5 eV": 6.0}, "plasmonic_quality_−ε1/ε2_at_633_nm": 0.32, "colour_CIELAB": {"L*": 85, "a*": -1, "b*": -1, "C*": 1}, "sunlight_absorbed_by_an_opaque_piece_percent": 31, "daylight_through_a_10_nm_film_percent": 18, "width_of_hyperbolic_range_eV": 0.0, "absorption_of_a_small_sphere_in_water_um2_per_um3": {"400 to 700 nm": 12, "700 to 1350 nm": 3.3}, "mean_interband_ε2_from_800_to_2500_nm": 50}, "structure": {"cell": {"a": 3.187, "c": 8.525}, "sites": [["Pd", "2g", 0, 0, 0.326], ["Zn", "1a", 0, 0, 0], ["Al", "1d", 0.5, 0.5, 0.5], ["Al", "2h", 0.5, 0.5, 0.1691]], "relaxed_in": "r²SCAN", "starting_structure": "a calculated one from the Alexandria database"}, "ground_state": {"method": "r²SCAN", "program": "dft", "energy_above_hull_meV_per_atom": 83, "magnetic_order": "none"}, "notes_on_the_results": {"notes": ["The free electrons' plasma energy is 5.71 eV (6.4 across c and 4.0 along c). The plasmon is given for light polarised across c, where the crystal conducts best. With the transitions between bands, the lowest plasmon lies at 17.55 eV, where that polarisation's ε₁ rises through zero and ε₂, with the free electrons' part, is 0.72.", "For light polarised across c, the ε₂ of the transitions between bands is already over 1 at 0.3 eV, the lowest energy that is looked at, so no onset is given. A clear window, in which it stays under 1 just above the plasmon, is looked for only where the plasmon lies under 5 eV.", "At 633 nm, by axis, ε is −14 + 25i across c and 4.0 + 23i along c. Depending on the polarisation, it reflects 69% across c and 53% along c, a contrast of 15 points by the unrounded values.", "The absorption of a small sphere of it in water has no strong, clear peak between 0.5 and 5 eV, but rises to 87 μm² per μm³ by 5 eV. The sphere's plasmon needs ε₁ near −3.5 and a small ε₂.", "From 1.81 eV to 2.26 eV, ε₁ is negative for one polarisation and positive for another, and that is the widest of several such stretches. But to count as hyperbolic it has to be larger in size than ε₂ in both, and no such range is 0.05 eV wide. Within that stretch it comes nearest at 1.92 eV, where ε is −14 + 24i across c and 3.8 + 22i along c."]}, "run_times": {"this_property": ["r²SCAN single point with independent-particle optics (6 atoms, 726 k-points, 363-point k-mesh for the optics, 69 bands, k·p interpolation between the k-points): 41 s on 4 vCPUs (AMD EPYC)."]}}